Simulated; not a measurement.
{"fragment": "CH2CH2OH", "formula": "C2H5O", "covered_by": "cymene*, 1 in the cell, or 0.6 a nm²", "abbreviations": {"cymene": "p-cymene, C10H14"}, "face": "Ru(0001)", "about": "Part of a network of reactions for the thermal atomic layer deposition of Ru on itself. The slab was cut from the crystal at rev-vdW-DF2's lattice (a = 2.711, c = 4.276 Å), and is 6.4 Å thick, with its lowest 50% of atoms held. In rev-vdW-DF2's tests of this slab with Cl, CO and an adatom, a finer k-mesh than the energies' moved an energy of adsorption by up to 0.01 eV (0.5%), a wider cell (where the site was the same) by 0.01 eV (0.6%), and more held layers by 0.07 eV (3.3%), where the percentages are of those energies' mean size.", "method": "Plane-wave PAW DFT in our DFT code. rev-vdW-DF2 made the structures and vibrations, from starts that learned potentials proposed, and r²SCAN+rVV10, optB88-vdW and RPBE are single points on those structures. optB88-vdW is close kin to rev-vdW-DF2, so their agreement shows little. RPBE has no dispersion, so it binds large fragments too weakly, to the slab and to each other. A star marks what is adsorbed. Energies are electronic, with no zero-point energy unless they say so. PET-MAD ran with D3 dispersion. The slab is Ru100, with its lowest 50 atoms held, in a cell of 1.59 nm² by 25 Å, with a dipole correction. Its k-mesh is 2×2 shifted for structures and 3×3 shifted for energies, which are extrapolated from a Gaussian smearing of 0.2 eV. Each energy had a search for lower electronic states. rev-vdW-DF2's also tested for a magnet, and the other methods have spin only where it found one. In a bond or a structure the slab's atoms are marked (s) and the layer's (l), and z is from the slab's highest atom under the layer alone. Atoms count as bonded within 1.22 times the sum of their covalent radii plus 0.1 Å, and hollows of different stacking aren't told apart. Wavenumbers are with the slab held still, so by the reduced mass the stretch of a bond to one of its atoms is too low, by up to about half where that atom is much the lighter. The layer is held still too, so the stretch of a heavy atom's bond to one of its light atoms can be several times too low. The layer's copies are spectators, and whatever the equation names is added to them. Every structure has that same count, which stay whole on the slab but are arranged anew, and its energy is taken against the layer alone, as its own search arranged it, which needn't be the lowest way. What is added can squeeze the spectators into the rest of a small cell, which can cost more than on a wide face at this coverage. Only a metal atom that is added, bare or in a complex, may bond to spectators, and not if one of its ligands is their like. Any other bond to one counts as another species, and so as another step. Whether such a layer would form, or last at a process's temperature, isn't tested here.", "the_layer_alone_in_rev-vdW-DF2": {"copies_by_their_bonds": {"C to 1 Ru (×5); H to 1 Ru": 1}}, "known_errors": ["Against 9 binding energies of H, O and small molecules on Ru, Rh and Ir, derived from measurements, the mean absolute error was 0.33 eV (29% of the mean size) in rev-vdW-DF2, 0.49 (43%) in r²SCAN+rVV10, 0.33 (29%) in optB88-vdW and 0.29 (25%) in RPBE. In rev-vdW-DF2, all of them were too strong. RPBE's error is mostly that of NH₃ and two alkanes, which it binds too weakly or not at all. In rev-vdW-DF2, 7 differences between them of over 0.2 eV (0.61 on average) were 25% off, and 100% had the right sign. So rev-vdW-DF2 missed our pass mark (0.2 eV and 25%, with differences under 50% off and 85% right in sign). Trends between faces are barely tested. No measured case had a halogen, a precursor or a large ligand, or was on Mo or a compound.", "That check is of clean faces. Among spectators only two values were checked, water's binding among O on Ru and CO's barrier to burning among O on Rh (with 0.44 of a layer, against the measured 0.5), and the mean absolute error was 0.18 eV (20% of the mean size) in rev-vdW-DF2, 0.33 (37%) in r²SCAN+rVV10, 0.18 (21%) in optB88-vdW and 0.27 (30%) in RPBE. These are too few for a pass.", "A lower arrangement may exist. A fragment that is no step's reactant has seldom had such a start.", "Of 161 random states and tops on covered faces, a search twice as long from another seed found one lower by over 0.1 eV for 29 (18%), by 1.12 eV at most, and only a higher one for 25. It found one for 1 of the 2 that had none.", "In 14 random cases with no spin in the narrower cells, VASP's r²SCAN+rVV10 gave the saddles' heights over their two ends within 0.008 eV of this program's on average (1.0% of their mean size), and 0.04 eV at worst."], "search": "The learned potential PET-MAD relaxed 73 starts, and then 48 changes to the lowest. Some were set aside, as it broke up (5 starts); a spectator broke up (4 starts); it bonded to a spectator (1 start). Another learned potential relaxed the lowest again. DFT relaxed 4 of the proposed structures.", "reaction": "2 CH4(g) + H2O(g) → CH2CH2OH* + 2.5 H2(g)", "its_energy_eV": {"covered": {"rev-vdW-DF2": 1.37, "r²SCAN+rVV10": 1.4, "optB88-vdW": 1.33, "RPBE": 2.63, "range": "1.30 eV, 77% of their mean size (0.07 eV without RPBE)", "signs": "agree"}, "clean": {"rev-vdW-DF2": 1.19, "r²SCAN+rVV10": 1.17, "optB88-vdW": 1.22, "RPBE": 2.5}}, "rise_from_the_clean_face_eV": {"rev-vdW-DF2": 0.18, "r²SCAN+rVV10": 0.23, "optB88-vdW": 0.11, "RPBE": 0.13, "range": "0.12 eV, 74% of their mean size (0.12 eV without RPBE)", "signs": "agree"}, "in_rev-vdW-DF2": {"bonded": "C to 1 Ru; O to 1 Ru", "bonded_on_the_clean_face": "C to 2 Ru; H to 1 Ru; O to 1 Ru", "bonds_to_the_slab_Å": {"C1–Ru(s)": [2.16], "O7–Ru(s)": [2.23]}, "own_bonds_Å": {"C1–H2": 1.1, "C1–H3": 1.1, "C1–C4": 1.51, "C4–H5": 1.1, "C4–H6": 1.11, "C4–O7": 1.47, "O7–H8": 0.98}, "bader_charge_e": -0.27, "bader_charges_e": {"C1": -0.19, "H2": -0.01, "H3": -0.02, "C4": 0.42, "H5": 0.01, "H6": 0.0, "O7": -1.04, "H8": 0.55}, "work_function_eV": {"the_layer_alone": 4.25, "with_it": 3.96}, "wavenumbers_cm-1": "71 101 123 226 270 385 441 528 611 827 891 989 1046 1047 1201 1282 1326 1374 1423 2876 2890 2921 2938 3515", "to_the_nearest_spectators_Å": ["O7–H(l) 3.33"], "structure_Å": "C1 0.00 0.00 2.14; H2 -0.04 1.04 2.51; H3 0.97 -0.42 2.47; C4 -1.15 -0.77 2.75; H5 -2.12 -0.27 2.55; H6 -1.04 -0.90 3.84; O7 -1.32 -2.11 2.19; H8 -0.51 -2.64 2.37; Ru(s) -0.02 0.16 -0.01; Ru(s) -1.38 -2.20 -0.04; H(l) -4.63 -2.46 2.28"}, "notes": ["Some of the clean face's values are from a cell of another width."], "run_times": ["a search for a fragment's layers with the learned potential PET-MAD (244 atoms): 3,726 s on 16 vCPUs (AMD EPYC).", "anneals by molecular dynamics, and relaxations with a learned potential, and not DFT (124 atoms): 136 s on one shared H100.", "relaxations with a learned potential, and not DFT, 2 runs (124 to 132 atoms): 1 to 2 s each on one shared H100.", "rev-vdW-DF2 relaxation of a slab in our DFT code, 9 runs (124 to 132 atoms): 252 to 894 s each on 16 vCPUs (AMD EPYC, Intel Xeon).", "a run of our DFT code that needed more memory (124 atoms): 637 s on 16 vCPUs (AMD EPYC).", "rev-vdW-DF2 single point on a slab in our DFT code, with a search for lower electronic states (124 atoms): 344 s on 32 vCPUs (AMD EPYC).", "a search for a fragment's poses with the learned potential PET-MAD (108 atoms): 520 s on 16 vCPUs (Intel Xeon).", "a search for a fragment's poses among spectators with the learned potential PET-MAD (132 atoms): 477 s on 16 vCPUs (AMD EPYC).", "r²SCAN+rVV10 single point on a slab in our DFT code, with a search for lower electronic states, 2 runs (124 to 132 atoms): 329 to 345 s each on 16 vCPUs (AMD EPYC).", "optB88-vdW single point on a slab in our DFT code, with a search for lower electronic states, 2 runs (124 to 132 atoms): 95 to 131 s each on 16 vCPUs (AMD EPYC).", "RPBE single point on a slab in our DFT code, with a search for lower electronic states, 2 runs (124 to 132 atoms): 77 to 348 s each on 16 vCPUs (AMD EPYC, Intel Xeon).", "rev-vdW-DF2 single point on a slab in our DFT code, with a search for lower electronic states, 2 runs (124 to 132 atoms): 85 to 1,010 s each on 16 vCPUs (AMD EPYC).", "rev-vdW-DF2 force constants of an adsorbate by finite differences in our DFT code, 2 runs (132 atoms): 979 to 3,500 s each on 16 vCPUs (AMD EPYC, Intel Xeon)."]}